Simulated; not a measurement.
{"formula": "Sc(TeO3)F", "space_group": "Pnna", "property": "large polarons", "method": {"name": "r²SCAN, by Fröhlich's model and Feynman's solution of it, from the band masses, the Born charges and the vibrations at Γ", "program": "dft", "known_error": "In our tests on six simple semiconductors and halides, the electrons' coupling lay within 20% of the value that follows from measurements in five (listed by Devreese, arXiv:cond-mat/0004497) and was half of it in CuCl (whose measured phonon we took from memory), and holes, edges of d or f bands and compounds of Pb, Bi or Po weren't tested."}, "notes": ["Spin–orbit coupling is left out. Where an edge is made of the levels of Te, other than s levels, it can change that carrier's mass severalfold, and the other values change with the mass.", "Masses are in electron masses, at the polar phonons' energy from each band edge, and α is the Fröhlich coupling. The model leaves out short-range forces, which can trap a carrier whatever its α.", "Here k is in the reciprocal vectors of the cell that is given.", "The remaining notes are on the crystal's structure and ground state.", "The gap in r²SCAN is typically 20 to 30% too narrow, by our tests."], "caution": "Some of these results are doubtful; see the notes after them.", "structure": {"cell": {"a": 5.796, "b": 22.125, "c": 5.538}, "sites": [["Sc", "4c", 0.25, 0, 0.1776], ["Sc", "4d", 0.072, 0.25, 0.25], ["Te", "8e", 0.2067, 0.6076, 0.8046], ["O", "8e", 0.0455, 0.1606, 0.3508], ["O", "8e", 0.0561, 0.5505, 0.5948], ["O", "8e", 0.1367, 0.5608, 0.0749], ["F", "8e", 0.1849, 0.7315, 0.5019]], "relaxed_in": "r²SCAN", "starting_structure": "a measured one from the Crystallography Open Database"}, "values": {"electron_frohlich_coupling": 4.0, "electron_polaron_binding_meV": 270, "electron_polaron_mass_m_e": null, "hole_frohlich_coupling": 5.62, "hole_polaron_binding_meV": null, "hole_polaron_mass_m_e": null, "mean_longitudinal_polar_phonon_meV": 63}, "ground_state": {"method": "r²SCAN", "program": "dft", "energy_above_hull_meV_per_atom": 0, "magnetic_order": "none"}, "notes_on_the_results": {"notes": ["ε∞ is 3.66 and ε₀ is 12.2, and 1/ε∞ − 1/ε₀, as a mean over directions, is 0.191. The longitudinal polar modes that screen most lie between 34 and 103 meV.", "Electrons, at Γ: the conductivity mass is 1.3, and α uses ⟨√m⟩² = 1.9, over 2 bands. Summed over the polar modes, α is 4.00, and with a mean phonon of 64 meV the length √(ħ/2mω) is 5.7 Å. The polaron is bound by 270 meV, and its mass is 8.2. With the band's anisotropy, the coupling is taken to add to the polaron's mass as α = 5.83 would in a round band. The bands' mixing, which is left out, would make the polaron heavier. By direction and band, the masses run from about 0.70 to 34 or more, so one mass stands for them only roughly. The polaron's mass counts as no value, since at so strong a coupling it rises steeply with any error in α, and the carrier may trap itself.", "Holes, at the zone-boundary point k = (0, 0.5, 0.5): the conductivity mass is 2.6, and α uses ⟨√m⟩² = 3.7, over 2 bands. Summed over the polar modes, α is 5.62, and with a mean phonon of 64 meV the length √(ħ/2mω) is 4.0 Å. The polaron is bound by 398 meV, and its mass is 140. With the band's anisotropy, the coupling is taken to add to the polaron's mass as α = 8.76 would in a round band. The bands' mixing, which is left out, would make the polaron heavier. By direction and band, the masses run from about 1.1 to 55 or more, so one mass stands for them only roughly. The polaron's binding and mass count as no value, since so strongly coupled a carrier may well trap itself and hop, which a large polaron's model doesn't describe.", "The lowest vibration at Γ, at 17 cm⁻¹, is too near zero to tell whether the crystal would distort."]}, "run_times": {"this_property": ["r²SCAN DFPT Γ-point phonons, permittivity and Born charges with their ground state (48 atoms, 18 k-points, further k-points of its own for the field's response): 3.6 min on 16 vCPUs (AMD EPYC).", "r²SCAN single point with band energies, 2 runs (48 atoms, 18 k-points, bands at 56 k-points): 35 to 36 s each on 16 vCPUs (AMD EPYC).", "Together these used 76 vCPU-minutes."]}}